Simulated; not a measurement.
{"formula": "RbLaCu2F8", "space_group": "I422", "property": "relaxed structure and formation energy", "method": {"name": "r²SCAN+U (U = 3 eV on Cu)", "program": "dft", "known_error": "On oxides, oxysalts and halides of mono- and divalent Cu in our tests, each left out of the fit of its elements' energies, it missed measured formation enthalpies by 0.02 eV per atom on average. Its competing phases and elements may have used any of our builds. Put on one zero, their energies agreed within 0.13 meV per atom in nine of ten, but about one magnetic run in fifty ended in another state."}, "notes": ["A learned potential took the relaxation's first steps, and DFT finished it. No distortion of lower symmetry was looked for, except any that an order of spins or orbitals brings, so the crystal may be unstable against one.", "The hull is built from a list of measured and predicted phases of these elements, in the same method. Most of those were relaxed by a learned potential and then loosely by DFT, which in a few left the potential's cell as it was.", "The energies of the metals with a U, and of O₂, F₂ and Cl₂, each have a shift that is fitted to measured formation enthalpies.", "The formation energy is relative to bcc Rb, double hcp La, Cu's fitted energy and F₂'s fitted energy.", "Our list of phases has no other structure of this formula, so none was compared.", "Its gap is called direct or indirect in the zone of the magnetic cell, which is twice as large as the crystal's primitive cell and folds its bands.", "In our tests on five chlorides and bromides, the gap in r²SCAN with a U was up to 1.5 eV too narrow. We have tested no fluoride, whose gap may be several eV too narrow.", "r²SCAN+U can choose the wrong magnetic order, or give one to a crystal that really has none."], "caution": "Some of these results are doubtful; see the notes after them.", "structure": {"cell": {"a": 5.915, "c": 10.634}, "sites": [["Rb", "2a", 0, 0, 0], ["La", "2b", 0, 0, 0.5], ["Cu", "4d", 0, 0.5, 0.25], ["F", "16k", 0.1357, 0.3126, 0.6275]], "relaxed_in": "r²SCAN+U (U = 3 eV on Cu)", "before_relaxation": {"source": "a calculated one, made by putting other elements into a structure from the Materials Project or the Crystallography Open Database and relaxing it with the learned potential PET-OMat", "space_group": "I422", "cell": {"a": 6.015, "c": 10.648}, "sites": [["Rb", "2a", 0, 0, 0], ["La", "2b", 0, 0, 0.5], ["Cu", "4d", 0, 0.5, 0.25], ["F", "16k", 0.1325, 0.3117, 0.6261]]}}, "values": {"formation_energy_eV_per_atom": -2.933, "energy_above_hull_meV_per_atom": 47, "band_gap_eV": 3.64, "gap_is_direct": false, "least_direct_gap_eV": 3.71, "density_g_per_cm3": 4.49, "volume_Å3_per_atom": 15.5, "magnetic_order": "antiferromagnetic", "kind_of_order_is_decided_in_this_method": false, "net_moment_μB_per_formula_unit": 0.0, "dimensions_of_bonding": 3, "is_polar": false, "nearest_neighbours_Å": {"Cu–F": 1.89, "La–F": 2.43, "Rb–F": 2.78}, "neighbours": {"Rb": "8 F at 2.78 Å [RbF₈ square antiprism]", "La": "8 F at 2.43 Å [LaF₈ square antiprism]", "Cu": "4 F at 1.89 Å [CuF₄ square]", "F": "1 Cu at 1.89 Å, 1 La at 2.43 Å and 1 Rb at 2.78 Å"}, "shortest_distances_of_other_pairs_Å": {"Rb–Cu": 3.98, "La–Cu": 3.98}, "lowest_mixture_of_other_formulas": [{"formula": "RbCuF3", "space_group": "I4/mcm", "share_of_atoms": 0.417, "formation_energy_eV_per_atom": -2.406, "structure_is_from": "the Materials Project"}, {"formula": "LaF3", "space_group": "P-3c1", "share_of_atoms": 0.333, "formation_energy_eV_per_atom": -4.524, "structure_is_from": "the Materials Project"}, {"formula": "CuF2", "space_group": "P2_1/c", "share_of_atoms": 0.25, "formation_energy_eV_per_atom": -1.878, "structure_is_from": "the Materials Project"}], "energy_above_that_mixture_meV_per_atom": 47}, "notes_on_the_results": {"notes": ["The lowest orders that were compared lie within 1 meV per magnetic atom of each other, so in this method the crystal would order only below about 10 K, if at all, unless other pairs of spins couple more strongly.", "Through its 8 F, La shares corners with 8 Cu. Through its 4 F, Cu shares corners with 4 La. That count leaves out Rb.", "The magnetic order is undecided, since the lowest states are too close to rank with confidence.", "The gap depends on the order: in r²SCAN+U and on the same k-points, another state, with a net moment of 2.0 μB per formula unit, has a gap that is 0.21 eV narrower.", "Occupations of the d shells' natural orbitals, out of 1 for each spin, with U = 3 eV on Cu: Cu, majority 1.00 × 2, 0.99 × 2, 0.98 and minority 1.00 × 2, 0.99, 0.98, 0.23.", "The electrons with a U may settle in several states, and this is the lowest that a search found in this cell."]}, "run_times": {"relaxation_and_ground_state": ["The learned potential PET-MAD, first guess at the structure, which DFT may not use (12 atoms): 12 s on 4 vCPUs (AMD EPYC).", "r²SCAN+U single point, 13 runs: from 8 s (12 atoms, 75 k-points, light settings) to 29 s (24 atoms, 32 k-points, spin-polarised, light settings) on 4 vCPUs, summing to 3.7 min.", "r²SCAN+U single point, 2 runs (24 atoms, spin-polarised): 18 s (100 k-points) and 19 s (32 k-points, light settings) on 16 vCPUs (Intel Xeon).", "r²SCAN+U search for the lowest filling of the orbitals, 2 runs (spin-polarised, light settings): 12 s (24 atoms, 8 k-points) and 13 s (12 atoms, 16 k-points) on 4 vCPUs (AMD EPYC).", "r²SCAN+U relaxation (12 atoms, 75 k-points, spin-polarised, 5 steps): 14 s on 16 vCPUs (Intel Xeon).", "r²SCAN+U single point with band energies, 2 runs (24 atoms, 100 k-points, spin-polarised): 19 s (bands at 43 k-points) and 38 s (bands at 10 k-points) on 16 vCPUs.", "Together these used 46 vCPU-minutes."]}}